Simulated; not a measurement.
{"formula": "Hf2Ga3Al3", "space_group": "Pmmm", "property": "electric field gradients and quadrupole couplings", "method": {"name": "r²SCAN", "program": "dft", "known_error": "In our tests on 74 crystals, 83 quadrupole couplings of various elements lay typically 10% from the measured ones, and within 25% four times in five, though small ones can be far off."}, "notes": ["The gradients are for atoms at rest. Vzz is the tensor's principal value of largest size. A coupling is the size of eQVzz/h, for the isotope's tabulated quadrupole moment Q (Stone, IAEA, INDC(NDS)-0833, 2021). A site's number counts its element's sites in the structure's order.", "Spin–orbit coupling is left out, which can move the gradients at and beside Hf. In our tests it moved some heavy elements' by next to nothing, and Bi's in Bi₂Se₃ by over half."], "caution": "Some of these results are doubtful; see the notes after them.", "values": {"sites": {"Hf": {"Vzz_1e21_V_per_m2": null}, "Ga1": {"Vzz_1e21_V_per_m2": 8.24, "asymmetry": 0.42, "isotope": "69Ga", "quadrupole_coupling_size_MHz": 34.1, "highest_NQR_line_MHz": 17.5}, "Ga2": {"Vzz_1e21_V_per_m2": 7.08, "asymmetry": 0.13, "isotope": "69Ga", "quadrupole_coupling_size_MHz": 29.3, "highest_NQR_line_MHz": 14.7}, "Al1": {"Vzz_1e21_V_per_m2": 2.09, "asymmetry": 0.25, "Vzz_axis": "along b", "isotope": "27Al", "quadrupole_coupling_size_MHz": 7.42, "highest_NQR_line_MHz": 2.2}, "Al2": {"Vzz_1e21_V_per_m2": 3.05, "asymmetry": 0.05, "Vzz_axis": "along a", "isotope": "27Al", "quadrupole_coupling_size_MHz": 10.8, "highest_NQR_line_MHz": 3.24}, "Al3": {"Vzz_1e21_V_per_m2": 1.9, "asymmetry": 0.38, "Vzz_axis": "along a", "isotope": "27Al", "quadrupole_coupling_size_MHz": 6.75, "highest_NQR_line_MHz": 1.97}}}, "structure": {"cell": {"a": 4.007, "b": 4.059, "c": 8.202}, "sites": [["Hf", "2q", 0, 0, 0.2439], ["Ga", "1b", 0.5, 0, 0], ["Ga", "2t", 0.5, 0.5, 0.2599], ["Al", "1d", 0.5, 0, 0.5], ["Al", "1e", 0, 0.5, 0], ["Al", "1g", 0, 0.5, 0.5]], "relaxed_in": "r²SCAN", "starting_structure": "a calculated one from the Alexandria database"}, "ground_state": {"method": "r²SCAN", "program": "dft", "energy_above_hull_meV_per_atom": 63, "magnetic_order": "none"}, "notes_on_the_results": {"notes": ["In 10²¹ V/m², Vzz comes out as +0.08 (asymmetry 0.32) at Hf. That isn't given as a value, since it changes much with the k-points.", "By Löwdin's projections, Al1's p orbital along the axis of Vzz holds 0.61 electrons, and the two across it 0.75 each on average; Al2's p orbital along the axis of Vzz holds 0.56 electrons, and the two across it 0.73 each on average; Al3's p orbital along the axis of Vzz holds 0.62 electrons, and the two across it 0.74 each on average. These counts move charge from anions to cations, so they compare only between sites with like neighbours, and to about 0.03 electron. In our tests an imbalance of under 0.2 electron followed the gradient poorly.", "At Ga1 and Ga2, a coarser mesh of k-points may change the gradient by up to a quarter, or by 0.04 × 10²¹ V/m² where it is small."]}, "run_times": {"this_property": ["r²SCAN single point with electric field gradients, 2 runs (8 atoms): 13 s (1,452 k-points) and 21 s (2,940 k-points) on 16 vCPUs (AMD EPYC).", "r²SCAN single point (8 atoms, 648 k-points): 27 s on 4 vCPUs (AMD EPYC).", "Together these used 11 vCPU-minutes."]}}